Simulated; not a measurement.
{"formula": "NbCoPt2", "space_group": "Pmmn", "property": "magnetocrystalline anisotropy and orbital moments", "method": {"name": "r²SCAN with spin–orbit coupling, in the projected form, by second variation, summed by tetrahedra", "program": "dft", "known_error": "On 20 ferromagnetic metals in our tests, given their measured structures and orders, it had the measured easy direction for 16 and the anisotropy constant within a factor of two for 10, but another order can reverse its sign. r²SCAN has no unique form for spins that can tilt. On 60 random magnets with small cells, in the DFT code but with smearing, older PAW data and coarser k-meshes, the spin–orbit part in its multicollinear form, which we trust less, differed from the projected form's by a median of 21%, and had the other sign for 6. In the projected form, second variation came within 10% of self-consistent runs for 56 of the 58 of those that had both."}, "notes": ["In the calculated order, spins are opposed in all of the Co–Co pairs at 3.92 Å and in none at 4.45 Å. The real crystal's pattern can be another.", "With so heavy an element, second variation can be a third off a self-consistent result.", "The anisotropy is for 0 K, and includes the dipolar energy. We haven't tested the orbital moments against measurements.", "The remaining notes are on the crystal's structure and ground state.", "r²SCAN can give a metal moments that are too large, or that the real one lacks, and can choose the wrong order."], "values": {"anisotropy_constant_MJ_per_m3": 1.04, "anisotropy_energy_meV_per_magnetic_atom": 0.38, "easy_axis": "b", "hard_axis": "a", "direction_is_clear_of_the_k_point_error": true, "orbital_moments_μB": {"spins along b": {"Nb": -0.002, "Co": 0.062, "Pt": 0.017}, "spins along c": {"Nb": -0.018, "Co": 0.043, "Pt": 0.016}}}, "structure": {"origin_choice": 2, "cell": {"a": 4.455, "b": 5.462, "c": 4.838}, "sites": [["Nb", "2a", 0.25, 0.25, 0.1543], ["Co", "2b", 0.25, 0.75, 0.1766], ["Pt", "4e", 0.25, 0.0018, 0.6749]], "relaxed_in": "r²SCAN", "starting_structure": "a calculated one from the Alexandria database"}, "ground_state": {"method": "r²SCAN", "program": "dft", "energy_above_hull_meV_per_atom": 0, "magnetic_order": "antiferromagnetic"}, "notes_on_the_results": {"notes": ["Spin–orbit coupling is added to the collinear state by second variation. In r²SCAN the spin moments within atomic spheres are Co ±1.79, Pt ±0.10 μB.", "The easiest direction is b. Spins along c cost 0.382 meV per magnetic atom more, and along a, the hardest, 0.632. The barrier between the first two is K = 1.04 MJ/m³, to within about 0.16 from the k-points and how they are summed.", "In meV per magnetic atom, the energy along c less that along b is made of +0.347 from spin–orbit coupling in second variation with smearing, +0.031 from removing the smearing and +0.004 from the dipolar fields between the atoms (without a sample's shape). Half the change in each element's spin–orbit energy is Nb −0.049, Co −0.004, Pt +0.247. That splits what two elements cause together equally between them, and would add up to the first part if second order were exact. Here the shares add up to +0.194, which is far from it, so they are at best a rough guide to which element causes the anisotropy.", "Orbital moments are means over a site's atoms, projected on orthogonalised (Löwdin) atomic orbitals, in second variation, and positive where parallel to the atom's spin.", "The dipolar part is summed over the spin density of the run without spin–orbit coupling. It leaves out each atom's field on itself, taking an atom to be all the points that lie nearest to it.", "In its projected form, r²SCAN sees the spin density only along the direction that is being tested, so a tilt of the spins away from that direction has no exchange field.", "The finest k-mesh has 5,832 points. The directions' energies are summed on it by tetrahedra, which have no smearing but converge more slowly with the k-mesh. The density, the spin and orbital moments and the elements' shares have a Gaussian smearing of 0.1 eV. The PAW data and the cutoff, of 627 eV, are the defaults of the DFT code."]}, "run_times": {"this_property": ["r²SCAN single point (16 atoms, 216 k-points, spin-polarised): 61 s on 8 vCPUs (Intel Xeon).", "NumPy and SciPy, dipolar sum over the spin density: 11 s on 8 vCPUs (Intel Xeon).", "r²SCAN single point with force-theorem magnetic anisotropy, continued from the converged state, 2 runs (16 atoms, 216 k-points, spin-polarised): 17 min (1,728-point k-mesh for the non-self-consistent bands) and 40 min (5,832-point k-mesh for the non-self-consistent bands) on 8 vCPUs (Intel Xeon).", "Together these used 7.7 vCPU-hours."]}}